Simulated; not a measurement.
{"formula": "Y3WB7", "space_group": "Cmcm", "property": "electric field gradients and quadrupole couplings", "method": {"name": "r²SCAN", "program": "dft", "known_error": "In our tests on 74 crystals, 83 quadrupole couplings of various elements lay typically 10% from the measured ones, and within 25% four times in five, though small ones can be far off."}, "notes": ["The gradients are for atoms at rest. Vzz is the tensor's principal value of largest size. A coupling is the size of eQVzz/h, for the isotope's tabulated quadrupole moment Q (Stone, IAEA, INDC(NDS)-0833, 2021). A site's number counts its element's sites in the structure's order.", "Spin–orbit coupling is left out, which can move the gradients at and beside W. In our tests it moved some heavy elements' by next to nothing, and Bi's in Bi₂Se₃ by over half.", "We haven't compared a gradient at W with measurement, so the known error doesn't cover it."], "caution": "Some of these results are doubtful; see the notes after them.", "values": {"sites": {"Y1": {"Vzz_1e21_V_per_m2": 5.72, "asymmetry": 0.11}, "Y2": {"Vzz_1e21_V_per_m2": -3.44, "asymmetry": 0.77}, "W": {"Vzz_1e21_V_per_m2": 22.4, "asymmetry": 0.13}, "B1": {"Vzz_1e21_V_per_m2": 0.09, "asymmetry": 0.7, "Vzz_axis": "along c", "isotope": "11B", "quadrupole_coupling_size_MHz": 0.085, "highest_NQR_line_MHz": 0.046}, "B2": {"Vzz_1e21_V_per_m2": 0.42, "asymmetry": 0.19, "Vzz_axis": "along a", "isotope": "11B", "quadrupole_coupling_size_MHz": 0.415, "highest_NQR_line_MHz": 0.209}, "B3": {"Vzz_1e21_V_per_m2": 0.56, "asymmetry": 0.57, "Vzz_axis": "at 88° to its shortest bond (to B)", "isotope": "11B", "quadrupole_coupling_size_MHz": 0.551, "highest_NQR_line_MHz": 0.29}, "B4": {"Vzz_1e21_V_per_m2": 0.31, "asymmetry": 0.73, "Vzz_axis": "along b", "isotope": "11B", "quadrupole_coupling_size_MHz": 0.305, "highest_NQR_line_MHz": 0.166}}}, "structure": {"cell": {"a": 3.468, "b": 15.998, "c": 9.484}, "sites": [["Y", "4c", 0, 0.2436, 0.25], ["Y", "8f", 0, 0.1066, 0.5602], ["W", "4c", 0, 0.0536, 0.25], ["B", "4c", 0, 0.4563, 0.25], ["B", "8f", 0, 0.2724, 0.5338], ["B", "8f", 0, 0.3655, 0.6474], ["B", "8f", 0, 0.4802, 0.5924]], "relaxed_in": "r²SCAN", "starting_structure": "a measured one from the Crystallography Open Database"}, "ground_state": {"method": "r²SCAN", "program": "dft", "energy_above_hull_meV_per_atom": 0, "magnetic_order": "none"}, "notes_on_the_results": {"notes": ["By Löwdin's projections, B2's p orbital along the axis of Vzz holds 0.80 electrons, and the two across it 0.89 each on average; B3's p orbital along the axis of Vzz holds 0.79 electrons, and the two across it 0.89 each on average; B4's p orbital along the axis of Vzz holds 0.81 electrons, and the two across it 0.88 each on average. These counts move charge from anions to cations, so they compare only between sites with like neighbours, and to about 0.03 electron. So small an imbalance says little about the gradient.", "At Y1, Y2 and W, a coarser mesh of k-points may change the gradient by up to a quarter, or by 0.04 × 10²¹ V/m² where it is small."]}, "run_times": {"this_property": ["r²SCAN single point with electric field gradients, 2 runs (22 atoms): 10 s (432 k-points) and 16 s (800 k-points) on 16 vCPUs (AMD EPYC).", "r²SCAN single point (22 atoms, 432 k-points): 13 s on 16 vCPUs (AMD EPYC).", "Together these used 10 vCPU-minutes."]}}